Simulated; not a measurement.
{"formula": "TiIrO4", "space_group": "Cmmm", "property": "plasma frequency and Fermi velocity", "method": {"name": "r²SCAN", "program": "The DFT code and BoltzTraP2 26.3.1", "known_error": "In our tests on 28 metals, its plasma frequencies missed the measured ones by 13% in the median and were mostly too high, most of all in the magnets Fe and FeSn, at 1.7 and 2.6 times the measured."}, "notes": ["BoltzTraP2 interpolated the bands from 488 irreducible k-points. The sums over the Fermi surface are at 300 K, without spin–orbit coupling. The plasma frequency is Drude's, unscreened. All electrons are taken to have one mean free path λ, which isn't calculated. Correlations that make electrons heavier are left out."], "values": {"plasma_frequency_eV": 3.01, "rms_fermi_velocity_1e5_m_per_s": 3.1, "resistivity_times_mean_free_path_1e-16_ohm_m2": 17.4, "lowest_plasma_frequency_eV": 2.85, "highest_plasma_frequency_eV": 3.17, "resistivity_times_mean_free_path_along_best_axis_1e-16_ohm_m2": 16.4, "resistivity_times_mean_free_path_along_worst_axis_1e-16_ohm_m2": 18.2}, "structure": {"cell": {"a": 6.424, "b": 6.46, "c": 3.064}, "sites": [["Ti", "2a", 0, 0, 0], ["Ir", "2c", 0.5, 0, 0.5], ["O", "4h", 0.1927, 0, 0.5], ["O", "4i", 0, 0.3055, 0]], "relaxed_in": "r²SCAN", "starting_structure": "a calculated one from the Open Quantum Materials Database"}, "ground_state": {"method": "r²SCAN", "program": "dft", "energy_above_hull_meV_per_atom": 72, "magnetic_order": "none"}, "notes_on_the_results": {"notes": ["The plasma frequency is 3.17 eV along c, 2.99 along a and 2.85 along b, with a root mean square of 3.01. On their own k-mesh, these sums have 0.38 states per eV and atom at the Fermi level.", "The resistivity times λ is 16.4 × 10⁻¹⁶ Ω m² along c, 17.8 along a and 18.2 along b, with a harmonic mean of 17.4."]}, "run_times": {"this_property": ["r²SCAN single point with band energies, 3 runs (6 atoms, 700 k-points): from 11 s (bands at 186 k-points) to 14 s (bands at 320 k-points) on 4 vCPUs (AMD EPYC), summing to 39 s.", "BoltzTraP2, band interpolation and Boltzmann transport, 2 runs (6 atoms, 2 bands): 4 s (186 irreducible k-points) and 5 s (488 irreducible k-points) on 4 vCPUs (AMD EPYC).", "Together these used 3.2 vCPU-minutes."]}}